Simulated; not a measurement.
{"material": "GaN with Gd on 8.33% of the cation sites, stress-free", "series": ["GaN with 4 X on cation sites, in a cell of 48 formula units, stress-free: the element X changes", "Wurtzites with 4 Gd on cation sites, in a cell of 48 formula units, stress-free: the host changes", "GaN with n Gd on cation sites, in a cell of 48 formula units, stress-free: the number n changes"], "method": "Plane-wave PAW DFT in our DFT code, with static nuclei, in a neutral periodic cell of 48 formula units, Ga44Gd4N48. Structures were searched with the learned potential PET-MAD, which also proposed the steps, and relaxed on r²SCAN+rVV10's forces at the k-point (¼, ¼, ¼). Values in r²SCAN, PBEsol and LDA are each relaxed again in that functional, on its own lattice, and HSE06's are single points on the r²SCAN+rVV10 structures. Energies, gaps and charges are taken on four k-points that include Γ, after a search for lower electronic states, which also tries spin in the main method, and in the others if the gap is narrow. A gap is between the last filled and the first empty level there, a defect's included. The smooth cutoff is centred at 570 eV, or 510 eV in HSE06. The cell's size and c/a are free, and it keeps its hexagonal shape. The cations are in one fixed quasi-random arrangement. The 4f shell of Gd is held in the core. Coordinations are Hoppe's effective ones, with their weighted bond lengths. The dopants' and vacancies' sites aren't searched again in the reversed state, so it can differ in energy. Uniform reversal is a climbing elastic band on which the columns of atoms along c are held in step. The atoms are otherwise free. A barrier is its top over the starting state. That top wasn't tested for a second unstable direction, so a lower way may lie beside it. The polarisation is half the charge that a reversal moves along c, by Berry phases. Those phases, and the images' and the reversed state's energies, are at (¼, ¼, ¼). The steepest slope is the field along c at which the band's own path would run downhill throughout. Nothing is relaxed in a field, so it only estimates the intrinsic coercive field. Real films switch by nuclei and moving walls, at lower fields. The free path holds no atoms, and its barrier depends on the cell's size. It was searched with PET-MAD, on which its way between the saddles rests. The other methods have only the saddle that is highest in the main one.", "known_errors": ["The checks against measurements give mean differences, for r²SCAN+rVV10 unless another method is named. Our marks were set beforehand. A value's is in brackets, and changes between compositions or stresses have to be within 50% of their size, with 80% going the right way.", "The polarisation, against the remanent one of AlScN, AlBN, AlYN, AlGdN, GaScN and ZnMgO films: 7% off on 15 values (mark 10%); the changes are 37% off; 6 of 6 go the right way. This met our marks.", "The steepest slope of a uniform reversal's energy against its polarisation, in stress-free cells, against alloy films' coercive fields: 4.0 times as large on 9 values (mark 50%). This missed our marks. In clamped AlScN it's 6 times. Films switch by nuclei and moving walls.", "That slope's relative changes, against those of coercive fields: the changes are 39% off; 12 of 14 go the right way. This met our marks.", "Barriers have no measured values. Other dopants weren't checked, nor the effects of vacancies.", "VASP's r²SCAN+rVV10 differs by 1% on 6 barriers (of 228 meV per formula unit on average).", "In undoped crystals, on 24 barriers (of 409 meV per formula unit on average), the differences from the RPA are 3% for r²SCAN+rVV10, 4% for r²SCAN, 8% for PBEsol, 4% for LDA and 2% for HSE06.", "The free path is searched twice, the second time harder, and the lower sound one is kept. ", "Our DFT code warns that the Berry phases' mesh is coarse, but 2×2×4 k-points changed 7 polarisations by 0.2% at most.", "Another quasi-random arrangement of the dopants changed 12 uniform barriers by 4% on average, and 19 meV per formula unit at most."], "starting_state": {"r²SCAN+rVV10": {"a_A": 3.235, "c_A": 5.22, "c_over_a": 1.614, "mean_u": 0.3792, "least_and_most_buckling_of_a_column_A": [0.48, 0.69], "volume_per_cation_site_A3": 23.65, "by_element": {"Ga": {"coordination": 4.0, "bond_A": 1.953, "bader_charge_e": 1.65}, "Gd": {"coordination": 4.0, "bond_A": 2.229, "bader_charge_e": 1.91}, "N": {"coordination": 3.8, "bond_A": 1.961, "bader_charge_e": -1.67}}}, "gap_eV": {"r²SCAN+rVV10": 2.29, "HSE06": 3.18}}, "uniform_reversal": {"by the layered hexagonal structure": {"motion": "Each buckled layer flattens, and buckles the other way.", "barrier_meV_per_formula_unit": {"r²SCAN+rVV10": 423.0, "r²SCAN": 428.7, "PBEsol": 397.6, "LDA": 413.2, "HSE06": 424.7}, "polarisation_uC_per_cm2": {"r²SCAN+rVV10": 127.2, "r²SCAN": 126.6, "PBEsol": 126.9, "LDA": 129.5}, "steepest_slope_as_a_field_there_and_back_MV_per_cm": {"r²SCAN+rVV10": [36.5, 36.4], "r²SCAN": [35.1, 35.0], "PBEsol": [34.9, 34.9], "LDA": [36.5, 36.4]}, "reversed_state's_energy_meV_per_formula_unit": {"r²SCAN+rVV10": 0.5, "r²SCAN": 0.5, "PBEsol": 0.4, "LDA": 0.4}, "r²SCAN+rVV10": {"anions'_mean_travel_against_the_cations_A": 1.261, "effective_charge_of_an_anion_over_that_travel_e": -2.98, "images": {"charge_switched_uC_per_cm2": [0.0, 6.3, 16.4, 33.9, 59.7, 91.5, 127.2, 162.6, 194.5, 220.4, 238.0, 248.2, 254.4], "energy_meV_per_formula_unit": [0.0, 18.9, 73.5, 161.8, 276.1, 380.4, 423.4, 380.9, 277.1, 162.4, 74.1, 19.5, 0.5], "largest_force_left_eV_per_A": 0.07}}, "top": {"r²SCAN+rVV10": {"a_A": 3.367, "c_A": 4.732, "c_over_a": 1.406, "mean_u": 0.5, "least_and_most_buckling_of_a_column_A": [-0.01, 0.01], "volume_per_cation_site_A3": 23.23, "by_element": {"Ga": {"coordination": 3.6, "bond_A": 1.952, "bader_charge_e": 1.68}, "Gd": {"coordination": 4.6, "bond_A": 2.253, "bader_charge_e": 1.91}, "N": {"coordination": 3.5, "bond_A": 1.96, "bader_charge_e": -1.7}}}, "gap_eV": {"r²SCAN+rVV10": 1.72, "HSE06": 2.52}}}}, "lowest_free_path_found": {"search": "PET-MAD relaxed 10 paths, towards 1 reversed state. The one that was kept, by its r²SCAN+rVV10 top, began as the route by the layered hexagonal structure, taken by single columns. It has 20 high summits in PET-MAD, of which r²SCAN+rVV10 refined 2.", "barrier_meV_per_formula_unit": {"r²SCAN+rVV10": 100.0, "r²SCAN": 93.6, "PBEsol": 93.9, "LDA": 100.9, "HSE06": 90.2}, "r²SCAN+rVV10": {"barrier_eV_per_cell": 4.8, "barrier_over_the_lowest_uniform_one": 0.24, "columns_at_the_top": {"under a fifth of the way": 10, "on their way": 1, "over four fifths of the way": 13}}, "top": {"r²SCAN+rVV10": {"a_A": 3.241, "c_A": 5.331, "c_over_a": 1.645, "mean_u": 0.5146, "least_and_most_buckling_of_a_column_A": [-0.73, 0.73], "volume_per_cation_site_A3": 24.24, "by_element": {"Ga": {"coordination": 3.9, "bond_A": 1.948, "bader_charge_e": 1.65}, "Gd": {"coordination": 4.0, "bond_A": 2.242, "bader_charge_e": 1.92}, "N": {"coordination": 3.8, "bond_A": 1.956, "bader_charge_e": -1.68}}}, "gap_eV": {"r²SCAN+rVV10": 2.11, "HSE06": 2.97}}}, "changes": {"from": "GaN, stress-free", "the barrier to uniform reversal by the layered hexagonal structure, in meV per formula unit": {"r²SCAN+rVV10": -67.2, "r²SCAN": -66.7, "PBEsol": -70.5, "LDA": -73.8, "HSE06": -65.0, "methods_agree_on_the_sign": "yes"}, "the barrier on the lowest free path found, in meV per formula unit": {"r²SCAN+rVV10": -26.2, "r²SCAN": -26.4, "PBEsol": -24.6, "LDA": -25.7, "HSE06": -26.2, "methods_agree_on_the_sign": "yes"}, "the polarisation that reverses by the layered hexagonal structure, in μC/cm²": {"r²SCAN+rVV10": -7.0, "r²SCAN": -6.9, "PBEsol": -6.8, "LDA": -7.1, "methods_agree_on_the_sign": "yes"}}, "r²SCAN+rVV10_structure_at_the_top_by_the_layered_hexagonal_structure": {"cell_A": [[10.1, 0.0, 0.0], [0.0, 11.662, 0.0], [0.0, 0.0, 9.465]], "fractional_positions": {"Ga": "0.0000 0.0021 0.9696; 0.1652 0.2511 0.9689; 0.0023 0.1673 0.2164; 0.1617 0.4171 0.2107; 0.9924 0.0015 0.4698; 0.1592 0.2521 0.4700; 0.9998 0.1677 0.7234; 0.1604 0.4174 0.7256; 0.9987 0.5000 0.9702; 0.1634 0.7507 0.9674; 0.0037 0.6667 0.2163; 0.1619 0.9157 0.2119; 0.9903 0.4988 0.4686; 0.1568 0.7521 0.4716; 0.9994 0.6646 0.7236; 0.1602 0.9163 0.7268; 0.3311 0.9996 0.9692; 0.5012 0.2437 0.9759; 0.3292 0.1692 0.2120; 0.5014 0.4089 0.2151; 0.5064 0.2467 0.4646; 0.3300 0.1630 0.7282; 0.3308 0.5020 0.9711; 0.4989 0.7523 0.9618; 0.3280 0.6739 0.2096; 0.4982 0.9223 0.2112; 0.5045 0.7536 0.4794; 0.3275 0.6740 0.7276; 0.5037 0.9175 0.7285; 0.6695 0.9989 0.9707; 0.8341 0.2479 0.9705; 0.6694 0.1637 0.2167; 0.8367 0.4085 0.2146; 0.6753 0.9988 0.4696; 0.8338 0.2480 0.4694; 0.6716 0.1582 0.7233; 0.8398 0.4145 0.7254; 0.6718 0.4981 0.9712; 0.8373 0.7522 0.9663; 0.8392 0.9215 0.2160; 0.6755 0.4967 0.4703; 0.8378 0.7523 0.4752; 0.6734 0.6705 0.7233; 0.8373 0.9173 0.7245", "Gd": "0.3316 0.9997 0.4701; 0.5042 0.4115 0.7266; 0.3280 0.5052 0.4619; 0.6670 0.6682 0.2198", "N": "0.0015 0.0054 0.2107; 0.1646 0.2511 0.2110; 0.9993 0.1642 0.4765; 0.1421 0.4104 0.4604; 0.9999 0.0022 0.7288; 0.1669 0.2520 0.7277; 0.9992 0.1681 0.9632; 0.1658 0.4174 0.9771; 0.9960 0.5019 0.2103; 0.1636 0.7499 0.2104; 0.9988 0.6615 0.4764; 0.1414 0.9101 0.4638; 0.9999 0.4990 0.7284; 0.1612 0.7534 0.7286; 0.9981 0.6661 0.9635; 0.1651 0.9170 0.9752; 0.3303 0.0028 0.2118; 0.4988 0.2436 0.2127; 0.3311 0.1892 0.4702; 0.5192 0.4089 0.4636; 0.3284 0.9959 0.7278; 0.5028 0.2238 0.7264; 0.3309 0.1661 0.9698; 0.4989 0.4144 0.9764; 0.3342 0.5030 0.2102; 0.4812 0.7630 0.2124; 0.3310 0.6938 0.4732; 0.5230 0.9120 0.4777; 0.3150 0.5097 0.7251; 0.5013 0.7493 0.7285; 0.3321 0.6686 0.9653; 0.4997 0.9194 0.9618; 0.6680 0.9972 0.2100; 0.8374 0.2450 0.2245; 0.6693 0.1620 0.4615; 0.8335 0.4130 0.4696; 0.6726 0.9962 0.7305; 0.8313 0.2486 0.7154; 0.6704 0.1656 0.9784; 0.8361 0.4118 0.9703; 0.6695 0.4797 0.2099; 0.8545 0.7612 0.2268; 0.6682 0.6636 0.4785; 0.8344 0.9175 0.4706; 0.6889 0.5090 0.7306; 0.8377 0.7537 0.7144; 0.6696 0.6690 0.9637; 0.8358 0.9160 0.9701"}}, "run_times": ["one route's r²SCAN+rVV10 relaxations and elastic bands in our DFT code, with starts and steps from PET-MAD (96 atoms): 1,096 s on 4 vCPUs (AMD EPYC).", "a search for paths with PET-MAD, and its r²SCAN+rVV10 saddles in our DFT code, 2 runs (96 atoms): 1,503 to 4,040 s each on 16 vCPUs (AMD EPYC).", "r²SCAN+rVV10 single points in our DFT code, with a search for lower electronic states and Bader charges (96 atoms): 319 s on 16 vCPUs (AMD EPYC).", "the phases, bands and saddle relaxed again in r²SCAN, in our DFT code, with steps from PET-MAD (96 atoms): 898 s on 8 vCPUs (AMD EPYC).", "r²SCAN single points in our DFT code, with a search for lower electronic states (96 atoms): 158 s on 16 vCPUs (AMD EPYC).", "the phases, bands and saddle relaxed again in PBEsol, in our DFT code, with steps from PET-MAD (96 atoms): 358 s on 8 vCPUs (AMD EPYC).", "PBEsol single points in our DFT code, with a search for lower electronic states (96 atoms): 177 s on 16 vCPUs (AMD EPYC).", "the phases, bands and saddle relaxed again in LDA, in our DFT code, with steps from PET-MAD (96 atoms): 305 s on 8 vCPUs (AMD EPYC).", "LDA single points in our DFT code, with a search for lower electronic states (96 atoms): 144 s on 16 vCPUs (AMD EPYC).", "HSE06 single points in our DFT code, with a search for lower electronic states (96 atoms): 89 s on one H200.", "r²SCAN+rVV10 single points in our DFT code, with a search for lower electronic states and Berry phases (96 atoms): 409 s on 8 vCPUs (AMD EPYC).", "r²SCAN single points in our DFT code, with a search for lower electronic states and Berry phases (96 atoms): 218 s on 16 vCPUs (AMD EPYC).", "PBEsol single points in our DFT code, with a search for lower electronic states and Berry phases (96 atoms): 168 s on 16 vCPUs (AMD EPYC).", "LDA single points in our DFT code, with a search for lower electronic states and Berry phases (96 atoms): 140 s on 16 vCPUs (AMD EPYC)."]}